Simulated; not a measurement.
{"formula": "InGeS3", "space_group": "P-31m", "property": "Seebeck coefficient against doping and temperature", "of": {"carriers": "holes"}, "method": {"name": "Boltzmann equation at a constant relaxation time, on HSE06's bands with spin–orbit coupling, as our own script fitted them to its levels and r²SCAN's", "program": "The DFT code and BoltzTraP2 26.3.1"}, "notes": ["BoltzTraP2 interpolated the bands from 203 k-points that symmetry leaves distinct, and misses further points near the edges by about 1 meV.", "Each mass is that of one parabolic band with as many holes and the same conductivity or Seebeck coefficient.", "The values without an axis are for grains of all orientations side by side.", "While one sign of carrier conducts, the coefficient depends on how the relaxation time changes with energy, and not on its length. The second set of values has scattering in proportion to the density of states, which in doped crystals missed measurements by more, nearly always falling short, and sometimes had the wrong sign.", "The highest power factor is sought among the dopings of 10¹⁷ to 10²¹ per cm³ that give the coefficient the carriers' own sign, and leave the Fermi level within 0.5 eV of the gap.", "Doping only moves the Fermi level in the static crystal's bands, which is crude at 10²¹ per cm³. Phonon drag and polarons are left out, and whether the crystal can be so doped or so heated isn't calculated.", "The remaining notes are on the crystal's structure and ground state.", "The gap in r²SCAN+rVV10 is typically 20 to 30% too narrow, by our tests."], "caution": "Some of these results are doubtful; see the notes after them.", "values": {"net_doping_per_cm3": [1e+18, 1e+19, 1e+20, 1e+21], "seebeck_coefficient_microvolt_per_K": {"300 K": [637, 439, 242, 68], "600 K": [703, 504, 307, 115], "900 K": [737, 539, 340, 144]}, "seebeck_coefficient_with_scattering_by_density_of_states_microvolt_per_K": {"300 K": [617, 419, 222, 60], "600 K": [684, 485, 288, 100], "900 K": [718, 520, 322, 126]}, "seebeck_coefficient_by_axis_microvolt_per_K": {"a": {"300 K": [666, 468, 269, 83], "600 K": [728, 530, 331, 134], "900 K": [761, 562, 364, 164]}, "c": {"300 K": [622, 424, 227, 56], "600 K": [685, 486, 288, 97], "900 K": [716, 518, 320, 122]}}, "conductivity_over_relaxation_time_1e18_per_ohm_m_s": {"300 K": [0.024, 0.24, 2.4, 22], "600 K": [0.023, 0.23, 2.2, 21], "900 K": [0.021, 0.21, 2.1, 20]}, "conductivity_over_relaxation_time_by_axis_1e18_per_ohm_m_s": {"a": {"300 K": [0.012, 0.12, 1.2, 15], "600 K": [0.014, 0.14, 1.4, 15], "900 K": [0.015, 0.15, 1.5, 15]}, "c": {"300 K": [0.047, 0.47, 4.6, 36], "600 K": [0.04, 0.4, 3.9, 32], "900 K": [0.034, 0.34, 3.3, 28]}}, "fermi_level_below_the_valence_band_top_eV": {"300 K": [-0.14, -0.08, -0.01, 0.11], "600 K": [-0.32, -0.2, -0.07, 0.1], "900 K": [-0.51, -0.33, -0.15, 0.07]}, "conductivity_mass_in_electron_masses": {"300 K": [1.2, 1.2, 1.2, 1.3], "600 K": [1.2, 1.2, 1.3, 1.3], "900 K": [1.3, 1.3, 1.3, 1.4]}, "seebeck_mass_in_electron_masses": {"300 K": [3.0, 3.0, 2.9, 2.3], "600 K": [2.5, 2.5, 2.5, 2.1], "900 K": [2.2, 2.2, 2.2, 1.9]}, "highest_power_factor_over_relaxation_time_1e10_W_per_m_K2_s": {"300 K": 16, "600 K": 32, "900 K": 42}, "doping_at_that_power_factor_per_cm3": {"300 K": 3e+20, "600 K": 5e+20, "900 K": 7e+20}, "seebeck_coefficient_at_that_power_factor_microvolt_per_K": {"300 K": 160, "600 K": 170, "900 K": 180}, "gap_of_these_bands_eV": 1.91}, "structure": {"cell": {"a": 6.298, "c": 6.549}, "sites": [["In", "2c", "1/3", "2/3", 0], ["Ge", "2e", 0, 0, 0.1782], ["S", "6k", 0.3433, 0, 0.2581]], "relaxed_in": "r²SCAN+rVV10", "starting_structure": "a calculated one from the Alexandria database"}, "ground_state": {"method": "r²SCAN+rVV10", "program": "dft", "energy_above_hull_meV_per_atom": 6, "magnetic_order": "none"}, "notes_on_the_results": {"notes": ["The bands are r²SCAN's, corrected by a fit to HSE06's own levels at 37 k-points. Near the edges the fit misses a point that is left out of it by about 2 meV, on average.", "The bands have a gap of 1.91 eV, against a gap of 1.47 eV in r²SCAN with spin–orbit coupling.", "Within 0.3 eV of their top, the valence bands have maxima at a point near k = (0.38, 0.24, 0.13) (2 valleys). Here k is in the reciprocal axes of the conventional cell. Valleys with a barrier of under 15 meV between them count as one.", "The remaining notes are on the crystal's structure and ground state.", "The crystal lies 6 meV per atom above another structure of this formula, one from our own calculations in space group R-3."], "on_the_method": {"known_error": "In our only tests with gaps over 1 eV in r²SCAN, on three oxides and TiCoSb, whose gaps reach 2.2 eV, it fell short of all 14 measured coefficients, typically by a third."}}, "run_times": {"this_property": ["r²SCAN single point, 2 runs (10 atoms): 7 s (4×4×4 k-mesh) and 10 s (192 k-points) on 4 vCPUs (AMD EPYC).", "r²SCAN single point with band energies, 2 runs (10 atoms, 4×4×4 k-mesh): 9 s (bands at 15 k-points) and 14 s (bands at 63 k-points) on 4 vCPUs (AMD EPYC).", "r²SCAN+SOC single point with band energies, 6 runs (10 atoms, 4×4×4 k-mesh): from 7 s (bands at 7 k-points) to 23 s (bands at 120 k-points) on 16 vCPUs (AMD EPYC), summing to 75 s.", "Gaussian-process model of a hybrid's correction to the bands, 3 runs: 1 s each on 4 vCPUs (AMD EPYC), summing to 3 s.", "HSE06+SOC single point with band energies, 2 runs (10 atoms, 3×3×3 k-mesh, light settings): 89 s (bands at 12 k-points) and 1.7 min (bands at 18 k-points) on 16 vCPUs (AMD EPYC).", "BoltzTraP2, band interpolation and Boltzmann transport (10 atoms, 7 bands, 203 irreducible k-points): 4 s on 4 vCPUs (AMD EPYC).", "BoltzTraP2, band interpolation and search for valleys (10 atoms, 7 bands, 203 irreducible k-points): 2 s on 4 vCPUs (AMD EPYC).", "Together these used 74 vCPU-minutes."]}}